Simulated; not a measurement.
{"formula": "Fe2(C2O4)(HPO4)2·4H2O", "space_group": "P2_1/c", "property": "magnetocrystalline anisotropy and orbital moments", "method": {"name": "r²SCAN with spin–orbit coupling, in the projected form, by second variation, without the spins' canting", "program": "dft", "known_error": "On insulators with first-row d³ or high-spin d⁵ ions in our tests, it missed the measured anisotropy by up to 0.35 meV per magnetic atom. On eight of those in the DFT code, second variation missed by up to 0.13 meV, which was half of that crystal's measured value, and gave the wrong sign for one with a tiny anisotropy. r²SCAN has no unique form for spins that can tilt. On 60 random magnets with small cells, in the DFT code but with older PAW data and coarser k-meshes, the spin–orbit part in its multicollinear form, which we trust less, differed from the projected form's by a median of 21%, and had the other sign for 6."}, "notes": ["These values belong to the calculated collinear order, which may well not be the real one, and another order would have others.", "In the calculated order, spins are opposed in all of the Fe–Fe pairs at 4.90 Å and in none at 5.04 Å. The real crystal's pattern can be another.", "The anisotropy is for 0 K, and includes the dipolar energy. We haven't tested the orbital moments against measurements.", "An element's sites are numbered as they come in the structure.", "The remaining notes are on the crystal's structure and ground state.", "In our tests on oxides, the gap in r²SCAN with a U missed measured ones by 0.5 eV on average, and was about as often too wide as too narrow.", "r²SCAN+U+rVV10 can choose the wrong magnetic order, or give one to a crystal that really has none."], "structure": {"cell": {"a": 8.035, "b": 6.553, "c": 12.183, "beta": 110.7}, "sites": [["Fe", "4e", 0.1768, 0.1847, 0.4046], ["H", "4e", 0.1019, 0.5703, 0.3491], ["H", "4e", 0.1711, 0.5436, 0.4901], ["H", "4e", 0.2537, 0.4962, 0.6793], ["H", "4e", 0.3489, 0.6962, 0.1819], ["H", "4e", 0.4227, 0.52, 0.6502], ["C", "4e", 0.4571, 0.6024, 0.9741], ["P", "4e", 0.1909, 0.0739, 0.674], ["O", "4e", 0.0552, 0.5748, 0.1918], ["O", "4e", 0.1041, 0.0196, 0.9135], ["O", "4e", 0.1326, 0.1538, 0.5498], ["O", "4e", 0.2284, 0.2473, 0.2601], ["O", "4e", 0.2935, 0.599, 0.9146], ["O", "4e", 0.3059, 0.9188, 0.1338], ["O", "4e", 0.3715, 0.5478, 0.2054], ["O", "4e", 0.4434, 0.2447, 0.0042]], "relaxed_in": "r²SCAN+U+rVV10 (U = 2.5 eV on Fe)", "starting_structure": "a measured one from the Crystallography Open Database"}, "values": {"anisotropy_constant_MJ_per_m3": 0.051, "anisotropy_energy_meV_per_magnetic_atom": 0.048, "easy_axis": "c", "hard_axis": "[1 0 0.23]", "direction_is_clear_of_the_known_error": false, "orbital_moments_μB": {"spins along c": {"Fe": 0.015}, "spins along b": {"Fe": 0.014}}}, "ground_state": {"method": "r²SCAN+U+rVV10", "program": "dft", "energy_above_hull_meV_per_atom": 23, "magnetic_order": "antiferromagnetic"}, "notes_on_the_results": {"notes": ["Spin–orbit coupling is added to the collinear state by second variation. In r²SCAN the spin moments within atomic spheres are Fe ±3.93, O1 ±0.09, O2 ±0.04, O3 ±0.09, O4 ±0.08, O5 ±0.06, O8 ±0.05 μB. This calculation leaves out the U, so its moments and gap differ from the ground state's. Without spin–orbit coupling, and on a rough k-mesh, the gap is about 2.2 eV.", "The easiest direction comes out as c. Spins along b cost 0.048 meV per magnetic atom more, and along [1 0 0.23], the hardest, 0.079. The barrier between the first two is K = 0.051 MJ/m³. K is less than semilocal functionals usually miss by in an insulator, so which direction is easier isn't settled.", "In meV per magnetic atom, the energy along b less that along c is made of +0.064 from spin–orbit coupling in second variation and −0.017 from the dipolar fields between the atoms (without a sample's shape). Half the change in each element's spin–orbit energy is Fe +0.069, H +0.000, C +0.000, P +0.003, O −0.006. That splits what two elements cause together equally between them, and would add up to the first part if second order were exact.", "Orbital moments are means over a site's atoms, projected on orthogonalised (Löwdin) atomic orbitals, in second variation, and positive where parallel to the atom's spin.", "The dipolar part is summed over the spin density of the run without spin–orbit coupling. It leaves out each atom's field on itself, taking an atom to be all the points that lie nearest to it. With touching spheres as the atoms, it would be −0.023 meV per magnetic atom, in place of −0.017.", "In its projected form, r²SCAN sees the spin density only along the direction that is being tested, so a tilt of the spins away from that direction has no exchange field. Symmetry lets the spins cant when they lie along some of these directions. The projected form leaves out the energy of that canting, which can exceed the whole anisotropy, and reverse its sign. Second variation in the multicollinear form, which includes canting but can also give an ion a false anisotropy, above all one of spin ½, would make the whole energy along b less that along c +0.128 meV per magnetic atom, in place of +0.048.", "The finest k-mesh has 144 points, with a smearing of 0.05 eV. The directions are compared by their free energies at that smearing. The PAW data and the cutoff, of 594 eV, are the defaults of the DFT code."]}, "run_times": {"this_property": ["r²SCAN single point (64 atoms, 18 k-points, spin-polarised): 6.7 min on 8 vCPUs (Intel Xeon).", "NumPy and SciPy, dipolar sum over the spin density: 3.9 min on 8 vCPUs (Intel Xeon).", "r²SCAN single point with force-theorem magnetic anisotropy, continued from the converged state, 3 runs (64 atoms, 18 k-points, spin-polarised): from 2.2 min to 19 min (144-point k-mesh for the non-self-consistent bands) on 8 vCPUs (Intel Xeon), summing to 29 min.", "Together these used 5.3 vCPU-hours."]}}